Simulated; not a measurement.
{"formula": "Bi2MnS4", "space_group": "C2/m", "property": "vacancy", "of": {"defect": "S vacancy", "site": ["S", "4i", 0.165, 0, 0.6754], "charge": 0}, "method": {"name": "r²SCAN supercell, relaxed in a fixed cell", "program": "dft", "known_error": "In 25 pure metals the vacancy's energy was 0.3 eV from the measured one on average and up to 1.1 eV off, and five vacancies other than O's in compounds with a gap were 0.2 to 1.1 eV too low; no alloy or metallic compound was checked, and of magnetic compounds only two oxides, whose O vacancies were 0.3 and 0.9 eV too high."}, "notes": ["It is in an antiferromagnetic supercell of 84 atoms that repeats every 11.7 Å.", "In the compound the chemical potential of S is at most its element's, and wherever it is lower, the vacancy costs less by as much.", "Only the neutral defect was calculated, though in a crystal with a gap a charged one may cost less.", "An element's sites are numbered in the order in which the structure lists them.", "The values leave out spin–orbit coupling.", "The remaining notes are on the crystal's structure and ground state.", "Without spin–orbit coupling, the gap in r²SCAN of a compound of Pb, Bi or Po can be far wider than the real one, as it is in PbTe and Bi₂Te₃.", "With spin–orbit coupling a gap in r²SCAN is usually too narrow, so it needn't be nearer the real one than the gap without.", "r²SCAN can choose the wrong magnetic order, or give one to a crystal that really has none."], "caution": "The crystal's structure or ground state is in some doubt; see the notes after the results.", "values": {"formation_energy_with_its_atom_put_in_its_element_eV": 1.99, "the_same_with_no_atom_moved_eV": 2.44, "element_as": "orthorhombic S₈ (space group Fddd)", "change_of_net_moment_muB": 0.0}, "structure": {"cell": {"a": 12.699, "b": 3.924, "c": 14.888, "beta": 115.04}, "sites": [["Bi", "4i", 0.2189, 0, 0.3694], ["Bi", "4i", 0.3507, 0, 0.1378], ["Mn", "2a", 0, 0, 0], ["Mn", "2c", 0, 0, 0.5], ["S", "4i", 0.0096, 0, 0.1699], ["S", "4i", 0.165, 0, 0.6754], ["S", "4i", 0.3436, 0, 0.9595], ["S", "4i", 0.3954, 0, 0.5493]], "relaxed_in": "r²SCAN", "starting_structure": "a calculated one from the Open Quantum Materials Database"}, "ground_state": {"method": "r²SCAN", "program": "dft", "energy_above_hull_meV_per_atom": 4, "magnetic_order": "antiferromagnetic"}, "notes_on_the_results": {"notes": ["Of the sites that DFT relaxed, the cheapest is S2.", "Relaxing moves the nearest atoms: 1 Mn by 0.34 Å outwards; 2 Bi by 0.25 Å inwards. The only distance that shortens by 0.4 Å or more, to under 3.6 Å, is Bi–Bi, from 3.92 to 3.38 Å.", "The crystal's gap in r²SCAN is 1.31 eV, and the vacancy leaves no level deep in it, and no free electrons or holes. Its filled levels lie up to about 0.2 eV above the valence band, so any electrons that it frees lie there or lower.", "A learned potential (PET-OMat) gave DFT its first guesses, and found no other low minimum by pushing the atoms around this vacancy. From the undistorted crystal, DFT reached the same energy. Also relaxed: S1, 0.05 eV higher (its largest move is Bi's 0.34 Å and its shortest new contact is Bi–Bi at 3.26 Å); S4, 0.06 eV higher (its largest move is Bi's 0.40 Å); S3, 0.09 eV higher (its largest move is Bi's 0.51 Å and its shortest new contact is Bi–Bi at 3.44 Å).", "The remaining notes are on the crystal's structure and ground state.", "In its magnetic order, a distortion shifts atoms by up to 0.01 Å, which is averaged out in the structure that is given.", "The ground state's band edges weren't searched for again with spin–orbit coupling, so its gap with that may be too wide."]}, "run_times": {"this_property": ["The learned potential PET-OMat, relaxations of a supercell with a vacancy (83 atoms, 4 defect positions): 94 s on 16 vCPUs (AMD EPYC).", "r²SCAN relaxation in a fixed cell, 10 runs (4 k-points, spin-polarised): from 52 s (84 atoms, 5 steps) to 2.8 min (83 atoms, 11 steps) on 16 vCPUs (AMD EPYC), summing to 17 min.", "r²SCAN single point, 10 runs (spin-polarised): from 10 s (28 atoms, 12 k-points) to 1.8 min (83 atoms, 8 k-points) on 16 vCPUs (AMD EPYC), summing to 10 min.", "Together these used 7.6 vCPU-hours.", "Its runs, timed or not, include those on the perfect crystal, but not any shared ones behind its element's energy."]}}